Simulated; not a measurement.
{"formula": "GdCo3B2", "space_group": "P6/mmm", "property": "Bader charges", "method": {"name": "r²SCAN, with Bader's analysis of the density", "program": "our DFT code", "known_error": "In our tests on over 100 crystals, our DFT code's and VASP's mean charges of an element differed by 0.01 e in the median, and by about 0.3 e at most, in perchlorates, where our DFT code's match a calculation with all the electrons."}, "notes": ["A Bader charge is not an oxidation state: in a salt it's usually smaller, and in an alloy it also counts how the atoms share the space.", "Our own script averages the atoms' charges, and gives any maximum of the density on a bond between two like atoms of a non-metal or metalloid to those atoms.", "Electrons between the atoms, as in an electride, count as an atom's unless the density has a maximum there.", "The remaining notes are on the crystal's structure and ground state.", "r²SCAN puts the magnetic metals Cr, Fe and Co too low in energy beside many of their compounds, so one that has been made can seem unstable, most of all where that element is among its competing phases.", "A non-collinear magnetic order, of which none was calculated, may be lower.", "r²SCAN can give a metal moments that are too large, or that the real one lacks, and can choose the wrong order."], "caution": "The crystal's structure or ground state is in some doubt; see the notes after the results.", "values": {"mean_charges_e": {"Gd": 1.44, "Co": -0.15, "B": -0.49}, "mean_basin_volumes_Å3": {"Gd": 14.7, "Co": 11.2, "B": 8.5}}, "structure": {"cell": {"a": 5.062, "c": 2.936}, "sites": [["Gd", "1a", 0, 0, 0], ["Co", "3g", 0.5, 0, 0.5], ["B", "2c", "1/3", "2/3", 0]], "relaxed_in": "r²SCAN", "starting_structure": "a measured one from the Crystallography Open Database"}, "ground_state": {"method": "r²SCAN", "program": "our DFT code", "energy_above_hull_meV_per_atom": 36, "magnetic_order": "antiferromagnetic", "kind_of_order_is_decided_in_this_method": false}, "notes_on_the_results": {"notes": ["The remaining notes are on the crystal's structure and ground state.", "The magnetic order is undecided, since the lowest states are too close to rank with confidence."]}, "run_times": {"this_property": ["Our DFT code, r²SCAN single point with Bader charges (12 atoms, 850 k-points, spin-polarised): 55 s on 16 vCPUs (AMD EPYC)."]}}